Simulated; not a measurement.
{"formula": "Nb3V3N", "space_group": "Fd-3m", "property": "relaxed structure and formation energy", "method": {"name": "r²SCAN", "program": "dft", "known_error": "On alloys and other crystals with few anions or none in our tests, it missed measured formation enthalpies by 0.05 eV per atom and volumes by 1.5% on average. Its competing phases and elements may have used any of our builds. Put on one zero, their energies agreed within 0.13 meV per atom in nine of ten, but about one magnetic run in fifty ended in another state."}, "notes": ["A learned potential took the relaxation's first steps, and DFT finished it. No distortion of lower symmetry was looked for, except any that an order of spins or orbitals brings, so the crystal may be unstable against one.", "The hull is built from a list of measured and predicted phases of these elements, in the same method. Most of those were relaxed by a learned potential and then loosely by DFT, which in a few left the potential's cell as it was.", "In our tests the cohesive energies of 22 transition metals missed by 0.4 eV per atom on average, and a compound carries its elements' errors in proportion.", "The states at the Fermi level are averaged over about 0.1 eV.", "A label such as V1 counts that element's sites, in the structure's order.", "The formation energy is relative to bcc Nb, bcc V and N₂ molecules.", "Our list of phases has no other structure of this formula, so none was compared."], "values": {"formation_energy_eV_per_atom": -0.509, "energy_above_hull_meV_per_atom": 0, "cohesive_energy_eV_per_atom": 5.95, "band_gap_eV": 0.0, "states_at_fermi_level_per_eV_per_atom": 0.84, "unenhanced_sommerfeld_coefficient_mJ_per_K2_per_mol_of_atoms": 1.98, "density_g_per_cm3": 7.51, "volume_Å3_per_atom": 14.07, "magnetic_order": "none", "dimensions_of_bonding": 3, "is_polar": false, "nearest_neighbours_Å": {"Nb–N": 2.19, "V–V": 2.51}, "neighbours": {"Nb": "2 N at 2.19 Å (141° apart), 6 V (2 at 2.77 and 4 at 2.99 Å) and 8 Nb (4 at 3.08 and 4 at 3.10 Å)", "V1": "6 V at 2.51 Å and 6 Nb at 2.99 Å [icosahedron]", "V2": "6 V (3 at 2.51 and 3 at 2.70 Å) and 6 Nb (3 at 2.77 and 3 at 2.99 Å) [icosahedron]", "N": "6 Nb at 2.19 Å [NNb₆ octahedron]"}, "lowest_mixture_of_other_formulas": [{"formula": "NbV2", "space_group": "P6_3/mmc", "share_of_atoms": 0.571, "formation_energy_eV_per_atom": -0.063, "structure_is_by_analogy": true}, {"formula": "Nb2N", "space_group": "P-31m", "share_of_atoms": 0.357, "formation_energy_eV_per_atom": -1.052, "structure_is_from": "the Materials Project"}, {"formula": "V2N", "space_group": "P-31m", "share_of_atoms": 0.071, "formation_energy_eV_per_atom": -1.094, "structure_is_from": "the Materials Project"}], "energy_above_that_mixture_meV_per_atom": -19}, "structure": {"origin_choice": 2, "cell": {"a": 11.636}, "sites": [["Nb", "48f", 0.4366, 0.125, 0.125], ["V", "16c", 0, 0, 0], ["V", "32e", 0.207, 0.207, 0.207], ["N", "16d", 0.5, 0.5, 0.5]], "relaxed_in": "r²SCAN", "before_relaxation": {"source": "a calculated one from the Alexandria database", "space_group": "Fd-3m", "origin_choice": 2, "cell": {"a": 11.707}, "sites": [["Nb", "48f", 0.4359, 0.125, 0.125], ["V", "16c", 0, 0, 0], ["V", "32e", 0.2071, 0.2071, 0.2071], ["N", "16d", 0.5, 0.5, 0.5]]}}, "notes_on_the_results": {"notes": ["The relaxed crystal is itself among the listed phases, one from Alexandria.", "No lower state came from starting with parallel or opposed spins. The first, coarse run had moments, which died in the relaxation."]}, "run_times": {"relaxation_and_ground_state": ["The learned potential PET-OMat, first guess at the structure, which DFT may not use (28 atoms): 8 s on 4 vCPUs (AMD EPYC).", "r²SCAN single point, 5 runs (28 atoms): from 19 s (108 k-points, light settings) to 49 s (6×6×6 k-mesh) on 4 vCPUs (Intel Xeon), summing to 2.6 min.", "r²SCAN single point, 17 runs (spin-polarised, light settings): from 6 s to 2.3 min (both of those: 28 atoms, 5×5×5 k-mesh) on 16 vCPUs, summing to 9.7 min.", "r²SCAN relaxation, 2 runs (28 atoms, 5×5×5 k-mesh, spin-polarised, 5 steps): 35 s each on 16 vCPUs (Intel Xeon).", "r²SCAN single point with band energies (28 atoms, 5×5×5 k-mesh, bands at 29 k-points): 18 s on 16 vCPUs (Intel Xeon).", "Together these used 3.1 vCPU-hours."]}}